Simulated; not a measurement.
{"material": "Al0.67Sc0.33N with Lu on 8.33% of the cation sites, stress-free", "series": ["Wurtzites with 4 Lu on cation sites, in a cell of 48 formula units, stress-free: the host changes", "Al0.67Sc0.33N with 4 X on cation sites, in a cell of 48 formula units, stress-free: the element X changes", "Al0.67Sc0.33N with n Lu on cation sites, in a cell of 48 formula units, stress-free: the number n changes"], "method": "Plane-wave PAW DFT in our DFT code, with static nuclei, in a neutral periodic cell of 48 formula units, Al28Sc16Lu4N48. Structures were searched with the learned potential PET-MAD, which also proposed the steps, and relaxed on r²SCAN+rVV10's forces at the k-point (¼, ¼, ¼). Values in r²SCAN, PBEsol and LDA are each relaxed again in that functional, on its own lattice, and HSE06's are single points on the r²SCAN+rVV10 structures. Energies, gaps and charges are taken on four k-points that include Γ, after a search for lower electronic states, which also tries spin in the main method, and in the others if the gap is narrow. A gap is between the last filled and the first empty level there, a defect's included. The smooth cutoff is centred at 570 eV, or 510 eV in HSE06. The cell's size and c/a are free, and it keeps its hexagonal shape. The cations are in one fixed quasi-random arrangement. Coordinations are Hoppe's effective ones, with their weighted bond lengths. The dopants' and vacancies' sites aren't searched again in the reversed state, so it can differ in energy. Uniform reversal is a climbing elastic band on which the columns of atoms along c are held in step. The atoms are otherwise free. A barrier is its top over the starting state. That top wasn't tested for a second unstable direction, so a lower way may lie beside it. The polarisation is half the charge that a reversal moves along c, by Berry phases. Those phases, and the images' and the reversed state's energies, are at (¼, ¼, ¼). The steepest slope is the field along c at which the band's own path would run downhill throughout. Nothing is relaxed in a field, so it only estimates the intrinsic coercive field. Real films switch by nuclei and moving walls, at lower fields. The free path holds no atoms, and its barrier depends on the cell's size. It was searched with PET-MAD, on which its way between the saddles rests. The other methods have only the saddle that is highest in the main one.", "known_errors": ["The checks against measurements give mean differences, for r²SCAN+rVV10 unless another method is named. Our marks were set beforehand. A value's is in brackets, and changes between compositions or stresses have to be within 50% of their size, with 80% going the right way.", "The polarisation, against the remanent one of AlScN, AlBN, AlYN, AlGdN, GaScN and ZnMgO films: 7% off on 15 values (mark 10%); the changes are 37% off; 6 of 6 go the right way. This met our marks.", "The steepest slope of a uniform reversal's energy against its polarisation, in stress-free cells, against alloy films' coercive fields: 4.0 times as large on 9 values (mark 50%). This missed our marks. In clamped AlScN it's 6 times. Films switch by nuclei and moving walls.", "That slope's relative changes, against those of coercive fields: the changes are 39% off; 12 of 14 go the right way. This met our marks.", "Barriers have no measured values. Other dopants weren't checked, nor the effects of vacancies.", "VASP's r²SCAN+rVV10 differs by 1% on 6 barriers (of 228 meV per formula unit on average).", "In undoped crystals, on 24 barriers (of 409 meV per formula unit on average), the differences from the RPA are 3% for r²SCAN+rVV10, 4% for r²SCAN, 8% for PBEsol, 4% for LDA and 2% for HSE06.", "The free path is searched twice, the second time harder, and the lower sound one is kept. ", "Our DFT code warns that the Berry phases' mesh is coarse, but 2×2×4 k-points changed 7 polarisations by 0.2% at most.", "Another quasi-random arrangement of the dopants changed 12 uniform barriers by 4% on average, and 19 meV per formula unit at most."], "starting_state": {"r²SCAN+rVV10": {"a_A": 3.319, "c_A": 5.005, "c_over_a": 1.508, "mean_u": 0.3999, "least_and_most_buckling_of_a_column_A": [0.29, 0.63], "volume_per_cation_site_A3": 23.87, "by_element": {"Al": {"coordination": 4.0, "bond_A": 1.914, "bader_charge_e": 2.49}, "Sc": {"coordination": 4.0, "bond_A": 2.084, "bader_charge_e": 1.88}, "Lu": {"coordination": 4.1, "bond_A": 2.16, "bader_charge_e": 1.92}, "N": {"coordination": 3.7, "bond_A": 1.968, "bader_charge_e": -2.24}}}, "gap_eV": {"r²SCAN+rVV10": 3.59, "HSE06": 4.43}}, "uniform_reversal": {"by the layered hexagonal structure": {"motion": "Each buckled layer flattens, and buckles the other way.", "barrier_meV_per_formula_unit": {"r²SCAN+rVV10": 73.9, "r²SCAN": 83.7, "PBEsol": 45.5, "LDA": 38.5, "HSE06": 75.0}, "polarisation_uC_per_cm2": {"r²SCAN+rVV10": 101.8, "r²SCAN": 103.2, "PBEsol": 99.1, "LDA": 98.2}, "steepest_slope_as_a_field_there_and_back_MV_per_cm": {"r²SCAN+rVV10": [11.2, 10.8], "r²SCAN": [12.1, 12.0], "PBEsol": [7.7, 7.4], "LDA": [7.0, 6.7]}, "reversed_state's_energy_meV_per_formula_unit": {"r²SCAN+rVV10": 3.3, "r²SCAN": 3.3, "PBEsol": 2.9, "LDA": 3.1}, "r²SCAN+rVV10": {"anions'_mean_travel_against_the_cations_A": 0.998, "effective_charge_of_an_anion_over_that_travel_e": -3.04, "images": {"charge_switched_uC_per_cm2": [0.0, 6.8, 16.4, 30.3, 50.1, 77.7, 102.8, 127.7, 154.2, 173.5, 187.0, 196.5, 203.6], "energy_meV_per_formula_unit": [0.0, 4.9, 19.5, 41.9, 64.0, 72.8, 71.7, 73.1, 64.5, 43.5, 22.1, 8.3, 3.3], "largest_force_left_eV_per_A": 0.03}}, "top": {"r²SCAN+rVV10": {"a_A": 3.463, "c_A": 4.406, "c_over_a": 1.272, "mean_u": 0.5228, "least_and_most_buckling_of_a_column_A": [-0.13, -0.06], "volume_per_cation_site_A3": 22.88, "by_element": {"Al": {"coordination": 4.3, "bond_A": 1.969, "bader_charge_e": 2.5}, "Sc": {"coordination": 4.7, "bond_A": 2.117, "bader_charge_e": 1.88}, "Lu": {"coordination": 4.8, "bond_A": 2.184, "bader_charge_e": 1.92}, "N": {"coordination": 4.3, "bond_A": 2.026, "bader_charge_e": -2.25}}}, "gap_eV": {"r²SCAN+rVV10": 1.68, "HSE06": 2.49}}}}, "lowest_free_path_found": {"search": "PET-MAD relaxed 10 paths, towards 1 reversed state. The one that was kept, by its r²SCAN+rVV10 top, began as the route by the layered hexagonal structure, taken by single columns. It has 16 high summits in PET-MAD, of which r²SCAN+rVV10 refined 1.", "barrier_meV_per_formula_unit": {"r²SCAN+rVV10": 60.6, "r²SCAN": 61.9, "HSE06": 59.1}, "r²SCAN+rVV10": {"barrier_eV_per_cell": 2.91, "barrier_over_the_lowest_uniform_one": 0.82, "columns_at_the_top": {"under a fifth of the way": 7, "on their way": 5, "over four fifths of the way": 12}}, "top": {"r²SCAN+rVV10": {"a_A": 3.377, "c_A": 4.802, "c_over_a": 1.422, "mean_u": 0.5161, "least_and_most_buckling_of_a_column_A": [-0.52, 0.52], "volume_per_cation_site_A3": 23.72, "by_element": {"Al": {"coordination": 3.9, "bond_A": 1.915, "bader_charge_e": 2.49}, "Sc": {"coordination": 4.1, "bond_A": 2.1, "bader_charge_e": 1.88}, "Lu": {"coordination": 4.4, "bond_A": 2.185, "bader_charge_e": 1.93}, "N": {"coordination": 3.7, "bond_A": 1.974, "bader_charge_e": -2.24}}}, "gap_eV": {"r²SCAN+rVV10": 2.5, "HSE06": 3.32}}}, "changes": {"from": "AlN with Sc on 33.3% of the cation sites, stress-free", "the barrier to uniform reversal by the layered hexagonal structure, in meV per formula unit": {"r²SCAN+rVV10": -7.9, "r²SCAN": -7.5, "PBEsol": -7.2, "LDA": -7.5, "HSE06": -5.3, "methods_agree_on_the_sign": "yes"}, "the barrier on the lowest free path found, in meV per formula unit": {"r²SCAN+rVV10": 0.6, "r²SCAN": 3.8, "HSE06": 2.2, "methods_agree_on_the_sign": "too close to tell among these, but there is no value in PBEsol and LDA"}, "the polarisation that reverses by the layered hexagonal structure, in μC/cm²": {"r²SCAN+rVV10": -8.7, "r²SCAN": -8.1, "PBEsol": -9.3, "LDA": -10.4, "methods_agree_on_the_sign": "yes"}}, "r²SCAN+rVV10_structure_at_the_top_by_the_layered_hexagonal_structure": {"cell_A": [[10.389, 0.0, 0.0], [0.0, 11.996, 0.0], [0.0, 0.0, 8.812]], "fractional_positions": {"Al": "0.9980 0.0071 0.9679; 0.1608 0.2405 0.9729; 0.9988 0.1575 0.2245; 0.9954 0.0031 0.4685; 0.1609 0.2415 0.4637; 0.9957 0.1557 0.7123; 0.1608 0.9262 0.2212; 0.9943 0.4964 0.4627; 0.9924 0.6723 0.7123; 0.1583 0.9225 0.7153; 0.3316 0.1651 0.2181; 0.5008 0.4117 0.2227; 0.5049 0.2465 0.4626; 0.3362 0.4980 0.9688; 0.5023 0.7552 0.9614; 0.5019 0.9214 0.2219; 0.5058 0.7579 0.4761; 0.5058 0.9186 0.7151; 0.8388 0.2365 0.9670; 0.6700 0.1612 0.2296; 0.6679 0.9991 0.4653; 0.8343 0.2368 0.4696; 0.6700 0.1574 0.7086; 0.8344 0.9277 0.2275; 0.6679 0.5010 0.4631; 0.8286 0.7593 0.4736; 0.6695 0.6763 0.7087; 0.8335 0.9240 0.7081", "Sc": "0.1710 0.4044 0.2208; 0.0010 0.4976 0.9752; 0.1636 0.7581 0.9666; 0.1641 0.7581 0.4751; 0.3296 0.9969 0.9724; 0.5052 0.2472 0.9795; 0.3353 0.0008 0.4685; 0.3330 0.1652 0.7206; 0.5077 0.4131 0.7152; 0.3408 0.6725 0.2195; 0.3387 0.4980 0.4679; 0.3403 0.6724 0.7217; 0.6693 0.0008 0.9735; 0.8301 0.3990 0.2250; 0.8305 0.7645 0.9633; 0.6623 0.6779 0.2320", "Lu": "0.1625 0.4102 0.7189; 0.9943 0.6729 0.2279; 0.8313 0.4083 0.7161; 0.6656 0.5067 0.9764", "N": "0.9985 0.0004 0.2369; 0.1634 0.2301 0.2318; 0.9996 0.1627 0.4786; 0.1550 0.4064 0.4723; 0.9962 0.9986 0.7268; 0.1506 0.2315 0.7335; 0.9995 0.1642 0.9856; 0.1768 0.4069 0.9817; 0.9984 0.4929 0.2332; 0.1718 0.7679 0.2306; 0.9860 0.6631 0.4854; 0.1538 0.9291 0.4820; 0.9962 0.5150 0.7263; 0.1541 0.7602 0.7257; 0.9947 0.6698 0.9746; 0.1509 0.9283 0.9823; 0.3342 0.0020 0.2296; 0.5017 0.2454 0.2358; 0.3340 0.1782 0.4754; 0.5137 0.4078 0.4739; 0.3334 0.9880 0.7274; 0.5166 0.2396 0.7282; 0.3243 0.1702 0.9863; 0.4891 0.4174 0.9878; 0.3439 0.4948 0.2302; 0.4995 0.7681 0.2412; 0.3451 0.6747 0.4813; 0.5126 0.9168 0.4821; 0.3394 0.5004 0.7313; 0.5148 0.7609 0.7243; 0.3450 0.6645 0.9758; 0.4990 0.9088 0.9830; 0.6648 0.0007 0.2373; 0.8357 0.2274 0.2426; 0.6657 0.1617 0.4740; 0.8319 0.4091 0.4722; 0.6678 0.9988 0.7236; 0.8332 0.2242 0.7226; 0.6803 0.1689 0.9916; 0.8374 0.3951 0.9820; 0.6582 0.4969 0.2390; 0.8257 0.7728 0.2424; 0.6675 0.6704 0.4820; 0.8328 0.9245 0.4797; 0.6659 0.5179 0.7206; 0.8314 0.7608 0.7159; 0.6584 0.6839 0.9799; 0.8452 0.9316 0.9850"}}, "notes_on_the_results": {"doubts": ["In PBEsol and LDA no saddle was found near the free path's top, so it has no value there."]}, "run_times": ["one route's r²SCAN+rVV10 relaxations and elastic bands in our DFT code, with starts and steps from PET-MAD (96 atoms): 736 s on 8 vCPUs (AMD EPYC).", "a search for paths with PET-MAD, and its r²SCAN+rVV10 saddles in our DFT code, 2 runs (96 atoms): 3,194 to 5,355 s each on 16 vCPUs (AMD EPYC).", "r²SCAN+rVV10 single points in our DFT code, with a search for lower electronic states and Bader charges (96 atoms): 448 s on 16 vCPUs (AMD EPYC).", "the phases, bands and saddle relaxed again in r²SCAN, in our DFT code, with steps from PET-MAD (96 atoms): 750 s on 8 vCPUs (AMD EPYC).", "r²SCAN single points in our DFT code, with a search for lower electronic states (96 atoms): 222 s on 16 vCPUs (AMD EPYC).", "the phases, bands and saddle relaxed again in PBEsol, in our DFT code, with steps from PET-MAD (96 atoms): 817 s on 8 vCPUs (AMD EPYC).", "PBEsol single points in our DFT code, with a search for lower electronic states (96 atoms): 40 s on 16 vCPUs (AMD EPYC).", "the phases, bands and saddle relaxed again in LDA, in our DFT code, with steps from PET-MAD (96 atoms): 864 s on 8 vCPUs (AMD EPYC).", "LDA single points in our DFT code, with a search for lower electronic states (96 atoms): 36 s on 16 vCPUs (AMD EPYC).", "HSE06 single points in our DFT code, with a search for lower electronic states (96 atoms): 66 s on one H200.", "r²SCAN+rVV10 single points in our DFT code, with a search for lower electronic states and Berry phases (96 atoms): 264 s on 16 vCPUs (AMD EPYC).", "r²SCAN single points in our DFT code, with a search for lower electronic states and Berry phases (96 atoms): 290 s on 16 vCPUs (AMD EPYC).", "PBEsol single points in our DFT code, with a search for lower electronic states and Berry phases (96 atoms): 66 s on 16 vCPUs (AMD EPYC).", "LDA single points in our DFT code, with a search for lower electronic states and Berry phases (96 atoms): 71 s on 16 vCPUs (AMD EPYC)."]}